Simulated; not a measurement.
{"formula": "MgMnPd2", "space_group": "P4/mmm", "property": "magnetic moments under pressure", "method": {"name": "r²SCAN, from cells of slightly less and more volume with the shape and atoms relaxed, at 0 K", "program": "dft", "known_error": "In our tests of r²SCAN on three strongly magnetic metals, the net moment's fall with pressure was within 12% of the measured one in two of them, but three times too small in YFe₂, and in 29 crystals whose d ln m/d ln V was 1 or more, another meta-GGA found no magnetic order in half, and typically differed by a factor of two in the rest."}, "notes": ["The remaining notes are on the crystal's structure and ground state.", "r²SCAN can give a metal moments that are too large, or that the real one lacks, and can choose the wrong order."], "values": {"log_moment_slope_with_log_volume": 0.17, "hydrostatic_bulk_modulus_GPa": 121}, "structure": {"cell": {"a": 4.228, "c": 3.426}, "sites": [["Mg", "1a", 0, 0, 0], ["Mn", "1c", 0.5, 0.5, 0], ["Pd", "2e", 0, 0.5, 0.5]], "relaxed_in": "r²SCAN", "starting_structure": "a calculated one from the Open Quantum Materials Database"}, "ground_state": {"method": "r²SCAN", "program": "dft", "energy_above_hull_meV_per_atom": 34, "magnetic_order": "ferromagnetic"}, "notes_on_the_results": {"notes": ["With 2% less and more volume (steps of 0.02 in ln V), and the shape and atoms relaxed, in the same magnetic order, the pressure changes by +2.54 and −2.31 GPa, which is a bulk modulus of 121 GPa. Each 1% of volume changes a by 0.33% and c by 0.35%.", "The integral of the spin density's size, which is 1.24 μB per atom, changes by −0.35% when squeezed and by +0.33% when stretched, so d ln m/d ln V is 0.17. The net moment changes by −0.018 and +0.017 μB per formula unit."]}, "run_times": {"this_property": ["r²SCAN relaxation in a fixed cell, 7 runs (4 atoms, 3,328 k-points, spin-polarised, 1 step): 9 to 30 s each on 16 vCPUs (Intel Xeon), summing to 97 s."]}}